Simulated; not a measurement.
{"formula": "CaAg2PuS4", "space_group": "I-4m2", "property": "relaxed structure and formation energy", "method": {"name": "r²SCAN", "program": "dft", "known_error": "On compounds of Pa to Cm in our tests, with or without rVV10, it missed over 50 measured formation enthalpies by 0.07 to 0.08 eV per atom and 147 volumes by 2.2% on average."}, "notes": ["A learned potential took the relaxation's first steps, and DFT finished it. No distortion of lower symmetry was looked for, except any that an order of spins or orbitals brings, so the crystal may be unstable against one.", "The values with spin–orbit coupling rest on a further run, with no atom moved and the spins started along c. All the others leave it out. With Pa to Cm we haven't tested the coupling's effect on the formation energy against measurement, and it can differ much between functionals and between programs.", "The hull is built from a list of measured and predicted phases of these elements, in the same method. Most of those were relaxed by a learned potential and then loosely by DFT, which in a few left the potential's cell as it was.", "In our tests the cohesive energies of 22 transition metals missed by 0.4 eV per atom on average, and a compound carries its elements' errors in proportion.", "In our tests the cohesive energies of Th to Cm missed by up to 1 eV per atom.", "The density takes Pu's mass number as 244.", "The states at the Fermi level are averaged over about 0.1 eV.", "A label such as Ag1 counts that element's sites, in the structure's order.", "Our list of phases has no other structure of this formula, so none was compared.", "A partly filled 5f shell has several states in r²SCAN, and a calculation can end in one that is up to 0.1 eV per atom above the lowest, with another gap and another ranking of the magnetic orders.", "The moments on plutonium are the spins alone, without the orbital moment, which opposes the spin and is usually as large or larger. The real moments on plutonium, and their order, may be quite different, or they may vanish. With five 5f electrons plutonium's real moment is about 1 μB at most, and with six it is zero, so a larger spin here doesn't mean a larger real moment.", "Plutonium has no stable isotope, so this crystal is radioactive.", "r²SCAN puts the filled 5f levels of plutonium too high and the empty ones too low, which can close a gap, and then makes its magnetic order unreliable.", "r²SCAN can give a metal moments that are too large, or that the real one lacks, and can choose the wrong order."], "caution": "Some of these results are doubtful; see the notes after them.", "values": {"formation_energy_eV_per_atom": -1.316, "energy_above_hull_meV_per_atom": 33, "cohesive_energy_eV_per_atom": 4.18, "band_gap_eV": 0.0, "states_at_fermi_level_per_eV_per_atom": 0.42, "unenhanced_sommerfeld_coefficient_mJ_per_K2_per_mol_of_atoms": 0.99, "density_g_per_cm3": 5.99, "volume_Å3_per_atom": 21.78, "magnetic_order": "ferromagnetic", "kind_of_order_is_decided_in_this_method": false, "net_moment_μB_per_formula_unit": 4.21, "formation_energy_with_spin_orbit_eV_per_atom": -1.32, "band_gap_with_spin_orbit_eV": 0.0, "states_at_fermi_level_with_spin_orbit_per_eV_per_atom": 0.41, "dimensions_of_bonding": 3, "is_polar": false, "nearest_neighbours_Å": {"Pu–S": 2.72, "Ag–S": 2.73, "Ca–S": 2.74}, "neighbours": {"Ag1": "6 S (4 at 2.74 and 2 at 3.01 Å) [AgS₆ octahedron, uneven bonds, angles 86 to 94°]", "Ag2": "6 S (4 at 2.73 and 2 at 3.13 Å) [AgS₆ octahedron, uneven bonds]", "Ca": "6 S (4 at 2.74 and 2 at 2.84 Å) [CaS₆ octahedron, angles 86 to 94°]", "Pu": "6 S (2 at 2.72 and 4 at 2.73 Å) [PuS₆ octahedron]", "S1": "3 Ag (2 at 2.73 and 1 at 3.01 Å), 2 Pu at 2.73 Å and 1 Ca at 2.84 Å", "S2": "1 Pu at 2.72 Å, 3 Ag (2 at 2.74 and 1 at 3.13 Å) and 2 Ca at 2.74 Å"}, "shortest_distances_of_other_pairs_Å": {"Ag–Ca": 3.86, "Ag–Pu": 3.86}, "lowest_mixture_of_other_formulas": [{"formula": "Ag2S", "space_group": "Cmcm", "share_of_atoms": 0.375, "formation_energy_eV_per_atom": -0.125, "structure_is_from": "the Materials Project"}, {"formula": "CaS", "space_group": "Fm-3m", "share_of_atoms": 0.25, "formation_energy_eV_per_atom": -2.461, "structure_is_from": "the Materials Project"}, {"formula": "Pu3S5", "space_group": "Pnma", "share_of_atoms": 0.25, "formation_energy_eV_per_atom": -2.052, "structure_is_by_analogy": true}, {"formula": "PuS3", "space_group": "P2_1/m", "share_of_atoms": 0.125, "formation_energy_eV_per_atom": -1.395, "structure_is_by_analogy": true}], "energy_above_that_mixture_meV_per_atom": 33}, "structure": {"cell": {"a": 5.456, "c": 11.703}, "sites": [["Ag", "2a", 0, 0, 0], ["Ag", "2c", 0, 0.5, 0.25], ["Ca", "2b", 0, 0, 0.5], ["Pu", "2d", 0, 0.5, 0.75], ["S", "4e", 0, 0, 0.2576], ["S", "4f", 0, 0.5, 0.5178]], "relaxed_in": "r²SCAN", "before_relaxation": {"source": "a calculated one from the Alexandria database", "space_group": "I-4m2", "cell": {"a": 5.42, "c": 11.992}, "sites": [["Ag", "2a", 0, 0, 0], ["Ag", "2c", 0, 0.5, 0.25], ["Ca", "2b", 0, 0, 0.5], ["Pu", "2d", 0, 0.5, 0.75], ["S", "4e", 0, 0, 0.2616], ["S", "4f", 0, 0.5, 0.5231]]}}, "notes_on_the_results": {"notes": ["Through its 6 S, Ag1 shares edges with 4 Ag, 4 Ca and 4 Pu, and corners with 4 Ag (Ag–S–Ag 171°) and 2 Ca. Through its 6 S, Ag2 shares edges with 4 Ag, 4 Ca and 4 Pu, and corners with 4 Ag (Ag–S–Ag 176°) and 2 Pu. Through its 6 S, Ca shares edges with 8 Ag and 4 Pu, and corners with 2 Ag and 4 Ca (Ca–S–Ca 171°). Through its 6 S, Pu shares edges with 8 Ag and 4 Ca, and corners with 2 Ag and 4 Pu (Pu–S–Pu 176°).", "The formation energy is relative to fcc Ag, fcc Ca, distorted δ-Pu (not its usual form, antiferromagnetic in r²SCAN, unlike the real metal) and orthorhombic S₈.", "The magnetic order is undecided, since the lowest states are too close to rank with confidence.", "A distortion to a lower symmetry strains the crystal by up to 0.8% and shifts atoms by up to 0.05 Å, which is averaged out in the structure that is given."]}, "run_times": {"relaxation_and_ground_state": ["The learned potential PET-OMat, first guess at the structure, which DFT may not use (8 atoms): 9 s on 4 vCPUs (AMD EPYC).", "r²SCAN single point, 8 runs (spin-polarised): from 19 s (8 atoms, 75 k-points) to 2.4 min (8 atoms, 600 k-points) on 4 vCPUs (Intel Xeon), summing to 9.8 min.", "r²SCAN single point, 6 runs (spin-polarised): from 39 s (16 atoms, 128 k-points, light settings) to 5.2 min (16 atoms, 280 k-points) on 16 vCPUs (Intel Xeon), summing to 16 min.", "r²SCAN relaxation, 5 runs (spin-polarised): from 35 s (8 atoms, 245 k-points, 2 steps) to 7.6 min (8 atoms, 600 k-points, 5 steps) on 16 vCPUs (Intel Xeon), summing to 19 min.", "r²SCAN single point with band energies (8 atoms, 567 k-points, bands at 320 k-points, spin-polarised): 3.3 min on 16 vCPUs (Intel Xeon).", "r²SCAN single point with density of states (8 atoms, 128 k-points, 1,024-point k-mesh for the density of states, spin-polarised): 70 s on 16 vCPUs (Intel Xeon).", "r²SCAN+SOC single point with density of states (8 atoms, 128 k-points, 1,024-point k-mesh for the density of states): 7.3 min on 16 vCPUs (Intel Xeon).", "Together these used 13 vCPU-hours."]}}